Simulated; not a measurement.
{"formula": "InPuCl5", "space_group": "P1", "property": "magnetic ground state among collinear orders", "method": {"name": "r²SCAN+U (U = 1 eV on Pu)", "program": "dft", "known_error": "Our tests don't give its error for the magnetic order of a compound of Np or Pu, and it can choose the wrong order, or give one to a crystal that really has none."}, "notes": ["The moments are spins alone, and a site's is that within a sphere whose radius is about 0.4 of its atom's shortest bond.", "A label such as Pu2 counts that element's sites, in the structure's order.", "The values with spin–orbit coupling rest on a further run, with no atom moved and the spins started along c. All the others leave it out. A small change in an actinide's spin doesn't show that the coupling matters little.", "The moments on plutonium are the spins alone, without the orbital moment, which opposes the spin and is usually as large or larger. The real moments on plutonium, and their order, may be quite different, or they may vanish. With five 5f electrons plutonium's real moment is about 1 μB at most, and with six it is zero, so a larger spin here doesn't mean a larger real moment.", "With spin–orbit coupling a gap in r²SCAN+U is usually too narrow, so it needn't be nearer the real one than the gap without."], "caution": "Some of these results are doubtful; see the notes after them.", "structure": {"cell": {"a": 5.457, "b": 8.385, "c": 10.079, "alpha": 68.38, "beta": 76.52, "gamma": 76.37}, "sites": [["In", "1a", 0, 0, 0], ["In", "1a", 0.0019, 0.926, 0.48], ["Pu", "1a", 0.445, 0.4445, 0.2947], ["Pu", "1a", 0.4466, 0.482, 0.7922], ["Cl", "1a", 0.066, 0.788, 0.74], ["Cl", "1a", 0.1903, 0.1584, 0.4844], ["Cl", "1a", 0.2922, 0.7868, 0.3117], ["Cl", "1a", 0.4312, 0.1756, 0.0072], ["Cl", "1a", 0.485, 0.6148, 0.0004], ["Cl", "1a", 0.5492, 0.3474, 0.5722], ["Cl", "1a", 0.659, 0.7558, 0.5475], ["Cl", "1a", 0.7801, 0.1386, 0.2706], ["Cl", "1a", 0.9266, 0.5406, 0.239], ["Cl", "1a", 0.9681, 0.3749, 0.7995]], "relaxed_in": "r²SCAN+U (U = 1 eV on Pu)", "starting_structure": "a guess, made by putting other elements into a known structure and scaling its cell"}, "values": {"magnetic_order": "antiferromagnetic", "kind_of_order_is_decided_in_this_method": false, "net_moment_μB_per_formula_unit": 0.0, "site_moments_μB": {"Pu2": [4.7, -4.7], "Pu1": [4.74, -4.74]}, "with_spin_orbit": {"sizes_of_spin_moments_μB": {"Pu": 4.55}}, "without_it_on_the_same_k_points": {"sizes_of_spin_moments_μB": {"Pu": 4.72}}}, "ground_state": {"method": "r²SCAN+U", "program": "dft", "energy_above_hull_meV_per_atom": 91}, "notes_on_the_results": {"notes": ["By their coarse meshes of k-points, the list's energies can be several meV off.", "The crystal's relaxation began in space group C2/c with 14 atoms in the primitive cell, and didn't keep that symmetry.", "The magnetic order is undecided, since a start with parallel spins from this structure ends lower. The values are for the lowest order that the search found. Spins are opposed in all of the Pu1–Pu2 pairs at 4.96 Å and in none at 5.14 Å. The spins form (001) layers 4.6 Å apart, two up and two down. The pairs that Cl bridges at over 140° are Pu–Cl–Pu at 5.46 Å (145 to 148°), all parallel.", "This is the lowest state, but for one that is told of below, found from 15 collinear starts. The list's distances and energies, per Pu, are from rougher runs with fewer k-points, on one structure from earlier in the search, far from the final one. With the two compared states relaxed and with the full k-points, this state lies 599 meV per Pu below parallel spins. The order that is lowest in the list was relaxed too, and ended clearly higher. The list leaves out further states, from +148 up. In the list, the state at +147 is a metal.", "This order ends lower than in the list, after a relaxation that strains the crystal by up to 28.1% and shifts atoms by up to 1.93 Å.", "A start with parallel spins that is relaxed from this order's structure ends 1.4 meV per Pu below it, whether or not its spins stayed parallel, which leaves the order in doubt. So the larger difference holds a change of structure, and isn't only a coupling of the spins.", "The electrons with a U may settle in several states, and this is the lowest that a search found in this cell. The orbitals with a U have less symmetry than the starting structure, and the atoms were free to follow. An order of f orbitals can distort a crystal far more here than it really does."]}}